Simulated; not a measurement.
{"formula": "Ni3Au3Te8", "space_group": "R-3m", "property": "orbital make-up of the electronic states", "method": {"name": "r²SCAN+rVV10, with Löwdin's projections of the states", "program": "our DFT code", "known_error": "In our tests on 61 crystals, our DFT code and VASP agreed within 0.05 eV on a centre and 1 point on a share nine times in ten, but another choice of orbitals often changes a share by 10 to 60% of itself, and typically moves a centre by 0.1 eV, or by 0.3 for an early metal's d and 0.7 for a metal's p."}, "notes": ["Our DFT code projects the states on free atoms' orbitals, made orthogonal by Löwdin's method, and our own script averages over energy, so counts and shares are approximate.", "A shell's centre is the mean energy of the middle 80% of its filled states, over all its element's atoms, and its marks are the means around their 10% and 90% points. Its count includes its share of the bonds, so a formally empty shell has one too.", "Energies are from the Fermi level, and states are counted down to −12 eV, or −17 for Te 5s and Te 5p. A shell may have gaps between its marks, so its centre is a mean and needn't be a level. Weight in a distant band can pull a mark far out, and the centre too.", "Densities of states are of both spins, and are converged to about 5%, except beside narrow peaks and in dips. Those at the Fermi level are averaged over about 0.1 eV, so beside a steep edge they take in its tail.", "The rest of the states lies in shells that aren't named, such as most elements' outer s, or in no orbital, as between the atoms. Most metals' empty p shells aren't projected on, so their neighbours' counts and shares take in part of that weight.", "These states are calculated without spin–orbit coupling, which would split Au 5d and Te 5p."], "caution": "The crystal's structure or ground state is in some doubt; see the notes after the results.", "structure": {"cell": {"a": 7.761, "c": 19.86}, "sites": [["Ni", "9d", 0.5, 0, 0.5], ["Au", "3a", 0, 0, 0], ["Au", "6c", 0, 0, 0.3681], ["Te", "6c", 0, 0, 0.2343], ["Te", "18h", 0.1528, 0.8472, 0.0945]], "relaxed_in": "r²SCAN+rVV10", "starting_structure": "a calculated one from the Alexandria database"}, "values": {"filled_shells": {"Ni 3d": {"electrons_per_atom": 8.8, "centre_eV": -2.55, "lower_mark_eV": -4.0, "upper_mark_eV": -1.4}, "Au 5d": {"electrons_per_atom": 9.6, "centre_eV": -4.91, "lower_mark_eV": -6.3, "upper_mark_eV": -2.9}, "Te 5s": {"electrons_per_atom": 1.9, "centre_eV": -11.96, "lower_mark_eV": -13.3, "upper_mark_eV": -7.1}, "Te 5p": {"electrons_per_atom": 4.3, "centre_eV": -3.75, "lower_mark_eV": -6.4, "upper_mark_eV": -0.9}}, "states_at_the_fermi_level_per_eV_per_atom": 0.57, "mean_states_per_eV_per_atom_in_ranges_from_the_fermi_level": {"−1.5 to 0 eV": 0.44, "−0.3 to 0 eV": 0.51, "0 to 0.3 eV": 0.65, "0 to 1.5 eV": 0.62}, "shares_at_the_fermi_level_percent": {"Te 5p": 61, "Ni 3d": 23, "Au 5d": 7, "Te 5s": 3, "the rest": 6}, "states_at_the_fermi_level_per_eV_per_atom_of_its_element": {"Ni 3d": 0.62, "Au 5d": 0.2, "Te 5s": 0.029, "Te 5p": 0.61}}, "ground_state": {"method": "r²SCAN+rVV10", "program": "our DFT code", "energy_above_hull_meV_per_atom": 75, "magnetic_order": "antiferromagnetic", "kind_of_order_is_decided_in_this_method": false}, "notes_on_the_results": {"notes": ["Within 1.5 eV of the Fermi level the density of states, per eV and atom and averaged over about 0.1 eV, is highest (0.73) at +0.40 eV. It stays above half of that from −0.93 to +1.43 eV. Within 1.5 eV of the Fermi level it is lowest (0.17) at the upper end of that range.", "The remaining notes are on the crystal's structure and ground state.", "The magnetic order is undecided, since the lowest states are too close to rank with confidence. Only some starts reach its moments, and DFT often gives such a metal moments that the real one lacks, so this one's may not be real."]}, "run_times": {"this_property": ["Our DFT code, r²SCAN+rVV10 single point with density of states, 2 runs (28 atoms, 10×10×10 k-mesh for the density of states, spin-polarised): 6.6 min (6×6×6 k-mesh) and 8.4 min (8×8×8 k-mesh) on 16 vCPUs (Intel Xeon)."]}}